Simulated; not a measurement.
{"formula": "Ti3Nb2Zn3", "space_group": "Immm", "property": "relaxed structure and formation energy", "method": {"name": "r²SCAN", "program": "dft", "known_error": "On alloys and other crystals with few anions or none in our tests, it missed measured formation enthalpies by 0.05 eV per atom and volumes by 1.5% on average. Its competing phases and elements may have used any of our builds. Put on one zero, their energies agreed within 0.13 meV per atom in nine of ten, but about one magnetic run in fifty ended in another state."}, "notes": ["A learned potential took the relaxation's first steps, and DFT finished it. No distortion of lower symmetry was looked for, except any that an order of spins or orbitals brings, so the crystal may be unstable against one.", "The hull is built from a list of measured and predicted phases of these elements, in the same method. Most of those were relaxed by a learned potential and then loosely by DFT, which in a few left the potential's cell as it was.", "In our tests the cohesive energies of 22 transition metals missed by 0.4 eV per atom on average, and a compound carries its elements' errors in proportion.", "The states at the Fermi level are averaged over about 0.1 eV.", "A label such as Ti1 counts that element's sites, in the structure's order.", "The formation energy is relative to ω-Ti (lower in r²SCAN than its usual form), bcc Nb and hcp Zn.", "Our list of phases has no other structure of this formula, so none was compared.", "r²SCAN can give a metal moments that are too large, or that the real one lacks, and can choose the wrong order."], "caution": "Some of these results are doubtful; see the notes after them.", "values": {"formation_energy_eV_per_atom": -0.138, "energy_above_hull_meV_per_atom": 60, "cohesive_energy_eV_per_atom": 4.05, "band_gap_eV": 0.0, "states_at_fermi_level_per_eV_per_atom": 0.7, "unenhanced_sommerfeld_coefficient_mJ_per_K2_per_mol_of_atoms": 1.65, "density_g_per_cm3": 6.75, "volume_Å3_per_atom": 16.17, "magnetic_order": "antiferromagnetic", "kind_of_order_is_decided_in_this_method": false, "net_moment_μB_per_formula_unit": 0.0, "dimensions_of_bonding": 3, "is_polar": false, "nearest_neighbours_Å": {"Ti–Zn": 2.76, "Nb–Nb": 2.79}, "neighbours": {"Ti1": "8 Zn (4 at 2.79 and 4 at 2.83 Å) and 4 Ti at 2.80 Å [cuboctahedron]", "Ti2": "6 Zn (2 at 2.76 and 4 at 2.79 Å), 2 Ti at 2.80 Å and 4 Nb (2 at 2.94 and 2 at 2.98 Å) [cuboctahedron]", "Nb": "4 Nb at 2.79 Å, 4 Zn (2 at 2.82 and 2 at 2.95 Å) and 4 Ti (2 at 2.94 and 2 at 2.98 Å) [cuboctahedron]", "Zn1": "8 Ti (4 at 2.76 and 4 at 2.79 Å) and 4 Zn at 2.88 Å [cuboctahedron]", "Zn2": "6 Ti (4 at 2.79 and 2 at 2.83 Å), 4 Nb (2 at 2.82 and 2 at 2.95 Å) and 2 Zn at 2.88 Å [cuboctahedron]"}, "lowest_mixture_of_other_formulas": [{"formula": "TiZn", "space_group": "P4/mmm", "share_of_atoms": 0.75, "formation_energy_eV_per_atom": -0.263, "structure_is_by_analogy": true}, {"formula": "Nb", "share_of_atoms": 0.25}], "energy_above_that_mixture_meV_per_atom": 60}, "structure": {"cell": {"a": 4.004, "b": 3.872, "c": 16.687}, "sites": [["Ti", "2a", 0, 0, 0], ["Ti", "4j", 0.5, 0, 0.1175], ["Nb", "4i", 0, 0, 0.2465], ["Zn", "2c", 0.5, 0.5, 0], ["Zn", "4j", 0.5, 0, 0.3761]], "relaxed_in": "r²SCAN", "before_relaxation": {"source": "a calculated one from the Alexandria database", "space_group": "Immm", "cell": {"a": 3.961, "b": 3.97, "c": 16.661}, "sites": [["Ti", "2a", 0, 0, 0], ["Ti", "4j", 0.5, 0, 0.1183], ["Nb", "4i", 0, 0, 0.2456], ["Zn", "2c", 0.5, 0.5, 0], ["Zn", "4j", 0.5, 0, 0.3773]]}}, "notes_on_the_results": {"notes": ["The magnetic order is undecided, since the lowest states are too close to rank with confidence."]}, "run_times": {"relaxation_and_ground_state": ["The learned potential PET-MAD, first guess at the structure, which DFT may not use (8 atoms): 10 s on 4 vCPUs (AMD EPYC).", "r²SCAN single point, 9 runs (8 atoms): from 10 s (64 k-points, spin-polarised) to 37 s (392 k-points, spin-polarised, light settings) on 4 vCPUs (AMD EPYC), summing to 3.2 min.", "r²SCAN single point, 12 runs (spin-polarised): from 11 s (16 atoms, 196 k-points, light settings) to 89 s (32 atoms, 120 k-points, light settings) on 16 vCPUs (AMD EPYC), summing to 5.6 min.", "r²SCAN relaxation (8 atoms, 320 k-points, spin-polarised, 7 steps): 18 s on 16 vCPUs (AMD EPYC).", "r²SCAN single point (16 atoms, 200 k-points, spin-polarised, light settings): 50 s on 16 vCPUs (AMD EPYC).", "r²SCAN single point with band energies (16 atoms, 400 k-points, bands at 282 k-points, spin-polarised): 61 s on 16 vCPUs (AMD EPYC).", "Together these used 2.3 vCPU-hours."]}}